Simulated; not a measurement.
{"formula": "C8H4O4Sn", "space_group": "C2", "property": "surface energy and band edges", "of": {"face": "(1 0 -1)", "termination": "O, with HO at 0.22 Å beneath it as cut"}, "method": {"name": "r²SCAN+rVV10 on a slab, with HSE06 for the band edges that are marked so", "program": "dft", "known_error": "In our tests on ten faces, ionisation energies were on average 0.4 eV off in HSE06 and 0.8 in r²SCAN, and up to 1.1 and 1.7 too low (MgO), and seven faces' affinities 0.3 and 0.4 eV off on average, and up to 0.9 and 1.2; the surface energy is untested."}, "notes": ["Layers, chains or molecules can stay where the learned potential left them, with forces under the limit, so the outer atoms' moves are unsure.", "The cut breaks 3.0 Sn–O (2.24 Å) bonds per nm², for the two new faces together.", "The slab is bare and stoichiometric. A learned potential (PET-OMat) chose its cut and starting positions, from which r²SCAN+rVV10 relaxed it, with its middle held. A reconstruction may have been missed.", "The values leave out spin–orbit coupling.", "The remaining notes are on the crystal's structure and ground state.", "The gap in r²SCAN+rVV10 is typically 20 to 30% too narrow, by our tests."], "structure": {"cell": {"a": 14.114, "b": 4.783, "c": 12.671, "beta": 118.56}, "sites": [["Sn", "4c", 0.1362, -0.0147, 0.045], ["H", "4c", 0.0849, 0.0389, 0.6417], ["H", "4c", 0.0999, 0.2273, 0.473], ["H", "4c", 0.2079, 0.6442, 0.296], ["H", "4c", 0.247, 0.0349, 0.4395], ["C", "4c", 0.0199, 0.3993, 0.1557], ["C", "4c", 0.02, 0.9506, 0.6536], ["C", "4c", 0.0401, 0.6277, 0.244], ["C", "4c", 0.0428, 0.739, 0.7377], ["C", "4c", 0.0839, 0.057, 0.4101], ["C", "4c", 0.1445, 0.7332, 0.3102], ["C", "4c", 0.1572, 0.6424, 0.8043], ["C", "4c", 0.1663, 0.9492, 0.3916], ["O", "4c", 0.0736, 0.2927, 0.8946], ["O", "4c", 0.0969, 0.3326, 0.1366], ["O", "4c", 0.1935, 0.4832, 0.7549], ["O", "4c", 0.2189, 0.742, 0.9101]], "relaxed_in": "r²SCAN+rVV10", "starting_structure": "a measured one from the Crystallography Open Database", "slab": {"atoms": 102, "thickness_A": 17.1, "surface_cell": {"a": 4.78, "b": 13.74, "gamma": 90.0}}}, "values": {"surface_energy_J_per_m2": 0.25, "ionisation_energy_eV": 6.45, "electron_affinity_eV": 3.82, "ionisation_energy_hse06_eV": 6.86, "electron_affinity_hse06_eV": 3.44, "gap_at_face_eV": 2.63, "tensile_surface_stress_averaged_over_directions_N_per_m": 0.0, "outer_atoms_move_out_from_slab_middle_A": {"O": -0.2}}, "ground_state": {"method": "r²SCAN+rVV10", "program": "dft", "energy_above_hull_meV_per_atom": 233, "magnetic_order": "none"}, "run_times": {"this_property": ["The learned potential PET-OMat, first guess at the structure, which DFT may not use (34 atoms): 17 s on 4 vCPUs (AMD EPYC).", "The learned potential PET-OMat, screening and relaxations of candidate slabs, 4 runs: from 2.9 min (at most 128 atoms, 1 face) to 12 min (at most 200 atoms, 3 faces) on 16 vCPUs, summing to 30 min.", "r²SCAN+rVV10 relaxation in a fixed cell, 6 runs (cell with vacuum): from 12 s (34 atoms, 16 k-points, 7 steps) to 58 s (68 atoms, 8 k-points, 18 steps) on 16 vCPUs (AMD EPYC), summing to 3.8 min.", "r²SCAN+rVV10 single point, 11 runs: from 9 s (34 atoms, 15 k-points, cell with vacuum) to 57 s (102 atoms, 10 k-points, cell with vacuum) on 16 vCPUs, summing to 3.4 min.", "r²SCAN+rVV10 single point (34 atoms, 9 k-points, cell with vacuum): 25 s on 4 vCPUs (Intel Xeon).", "r²SCAN+rVV10 single point with band energies, 4 runs: from 9 s (34 atoms, 30 k-points, bands at 1 k-point) to 71 s (102 atoms, 10 k-points, bands at 18 k-points, cell with vacuum) on 16 vCPUs (AMD EPYC), summing to 3.1 min.", "r²SCAN+rVV10 single point with band energies (34 atoms, 24 k-points, bands at 1 k-point): 31 s on 4 vCPUs (Intel Xeon).", "HSE06 single point with band energies (34 atoms, 30 k-points, bands at 2 k-points): 59 s on 16 vCPUs (AMD EPYC).", "HSE06 single point, 3 runs (cell with vacuum): from 25 s (34 atoms, 9 k-points) to 85 s (68 atoms, 9 k-points) on 16 vCPUs (AMD EPYC), summing to 3.0 min.", "Together these used 12 vCPU-hours.", "These runs were for 3 cuts of its faces together."]}}